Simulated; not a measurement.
{"formula": "GeSe", "space_group": "Pnma", "property": "a dopant's or impurity's charge states, levels and formation energy", "of": {"defect": "V on Ge's site"}, "series": ["Guests on Ge's site in GeSe (Pnma)", "V on Ge's site in different crystals"], "results": {"r²SCAN+rVV10": {"method": {"name": "r²SCAN+rVV10 supercell at one k-point, searched from several starting structures in PBEsol, corrected for its size, and set against HSE06's band edges, with the energies of the states that are stable or nearly so from a larger supercell of 96 atoms at four k-points", "program": "VASP 6.6.1 for the supercells and the alignment of the band edges, and our DFT code for the host's permittivities, gap in HSE06 and competing phases, with our own scripts for the search, the relaxations and the size correction", "known_error": "As it's run here, against 45 measured levels of 3d metals on a site (19 in Si or Ge), this method was 0.21 eV off on average, or 17% of the gap (101% at worst), and mostly too high, where guessing mid-gap is 24% off. Any that it didn't find in the gap (8) count as at its edge. That missed our pass mark, since it often mistook the change from one guest to another. As it's run here, 30 levels of 3d metals were 0.19 eV from measured ones on average, or 22% of their mean depth, and mostly too high. Any that it didn't find in the gap (1) count as at its edge. The tests of the method as it's run here weren't blind: the calculation, and our rules for which values count, were refined after results on those cases had been seen, though nothing was fitted to them. With earlier builds and no larger supercell, a blind test passed our mark on 28 levels of Ti to Cu, nearly all in tetrahedral semiconductors, whose depths were 0.18 eV from measured ones on average (21% of the mean depth), though both in gaps of over 3.5 eV were 0.8 eV too high. Formation energies were checked only for 8 interstitial 3d metals in Si, and were 0.43 eV (16%) from measured ones on average, and mostly too low.", "formation_energies": "They are VASP's, all lowered by 0.03 eV, which is our DFT code's difference from it on single points at a charge of 0, each with its own elements. That is because VASP's PAW files here are lighter."}, "values": {"host_band_gap_in_HSE06_eV": 1.36, "stable_charges": [0, -1, -2], "further_charges_may_be_stable": true, "transition_levels": [{"charges": "0/-1", "above_valence_band_eV": 1.34, "below_conduction_band_eV": 0.02}, {"charges": "-1/-2", "above_valence_band_eV": 1.34, "below_conduction_band_eV": 0.01}], "formation_energy_with_fermi_level_at_valence_band_top_eV": {"+1": 1.38, "0": 1.24, "-2": 3.92, "-3": 5.54}, "formation_energy_with_fermi_level_in_mid_gap_eV": 1.24, "growth_for_these_energies": {"favours_the_defect": "most", "chemical_potentials_from_elements_at_0_K_eV": {"V": -1.89, "Ge": 0.0}, "in_equilibrium_with": ["the phases into which the crystal would decompose, in its place", "elemental Ge", "solid GeSe₂ from the Materials Project", "solid V₃Se₄ from the Materials Project"]}, "unpaired_electrons": {"0": 3, "-1": null, "-2": 3}}, "bader_charges": {"method": "Bader's partition of r²SCAN+rVV10's density in our DFT code, on VASP's structures and spins, in units of e. They are usually much smaller than formal charges.", "by_the_cell's_charge": {"0": {"guest": 1.19, "atom_that_it_replaces": 0.69, "nearest_neighbours": [{"element": "Ge", "count": 2, "mean_charge": 0.58, "in_the_perfect_crystal": 0.69}, {"element": "Se", "count": 4, "mean_charge": -0.77, "in_the_perfect_crystal": -0.69}]}, "−1": {"guest": 1.15, "atom_that_it_replaces": 0.69, "nearest_neighbours": [{"element": "Ge", "count": 2, "mean_charge": 0.43, "in_the_perfect_crystal": 0.69}, {"element": "Se", "count": 4, "mean_charge": -0.78, "in_the_perfect_crystal": -0.69}]}, "−2": {"guest": 1.1, "atom_that_it_replaces": 0.69, "nearest_neighbours": [{"element": "Ge", "count": 2, "mean_charge": 0.31, "in_the_perfect_crystal": 0.69}, {"element": "Se", "count": 4, "mean_charge": -0.8, "in_the_perfect_crystal": -0.69}]}}}, "second_code": {"method": "Our DFT code repeated the stable states in r²SCAN+rVV10 as single points on VASP's structures and spins, with its own PAW files and its own energies of the elements. It then searched each for a lower electronic state, with the spin free and the atoms held. The structures, the band edges, any change in a larger supercell and any hydrogen-like estimate are taken from the first calculation, so those aren't checked.", "levels_above_valence_band": {"(0/−1)": {"VASP_eV": 1.34, "dft_eV": 1.36, "difference_as_percent_of_the_gap": 1.4}, "(−1/−2)": {"VASP_eV": 1.34, "dft_eV": 1.37, "difference_as_percent_of_the_gap": 1.6}}, "formation_energy_from_the_elements_in_mid_gap": {"VASP_eV": -0.62, "dft_eV": -0.65, "difference_as_percent": -5.4}, "search_by_charge": {"0": "It found no state more than 0.05 eV lower.", "−1": "It found no state more than 0.05 eV lower.", "−2": "It found no state more than 0.05 eV lower."}}}, "HSE06": {"method": {"name": "HSE06 supercell at one k-point, with the atoms relaxed from where r²SCAN+rVV10 left them after a search in PBEsol, and corrected for its size, with r²SCAN+rVV10's changes of energy in a larger supercell of 96 atoms at four k-points", "program": "Our DFT code, after the semilocal runs in VASP 6.6.1, with our own scripts for the search, the relaxations and the size correction", "known_error": "As it's run here, against 45 measured levels of 3d metals on a site (19 in Si or Ge), this method was 0.18 eV off on average, or 16% of the gap (101% at worst), where guessing mid-gap is 24% off. Any that it didn't find in the gap (7) count as at its edge. That missed our pass mark, since it often mistook the change from one guest to another. As it's run here, 30 levels of 3d metals were 0.18 eV from measured ones on average, or 21% of their mean depth. Any that it didn't find in the gap (5) count as at its edge. The tests of the method as it's run here weren't blind: the calculation, and our rules for which values count, were refined after results on those cases had been seen, though nothing was fitted to them."}, "values": {"host_band_gap_eV": 1.37, "stable_charges": [0], "transition_levels": []}}, "DD-RSH-CAM": {"method": {"name": "DD-RSH-CAM supercell at one k-point, with the atoms relaxed from where r²SCAN+rVV10 left them after a search in PBEsol, and corrected for its size, with r²SCAN+rVV10's changes of energy in a larger supercell of 96 atoms at four k-points", "program": "Our DFT code, after the semilocal runs in VASP 6.6.1, with our own scripts for the search, the relaxations and the size correction", "known_error": "As it's run here, against 42 measured levels of 3d metals on a site (19 in Si or Ge), this method was 0.23 eV off on average, or 19% of the gap (89% at worst), where guessing mid-gap is 24% off. Any that it didn't find in the gap (7) count as at its edge. That missed our pass mark, since it often mistook the change from one guest to another. It gave no value for 3 more. As it's run here, 27 levels of 3d metals were 0.44 eV from measured ones on average, or 51% of their mean depth. We count that as a miss. Any that it didn't find in the gap (7) count as at its edge. It gave no value for 3 more, which may be the harder ones. The tests of the method as it's run here weren't blind: the calculation, and our rules for which values count, were refined after results on those cases had been seen, though nothing was fitted to them."}, "values": {"host_band_gap_eV": 1.31, "stable_charges": [0], "transition_levels": []}}}, "formation_energy_from_the_elements_in_mid_gap": {"about": "The guest comes from its element at 0 K, and any atom that it replaces returns to its own, so no compound limits their chemical potentials. The Fermi level is in the middle of HSE06's gap, and each method has its own lowest charge there. The elements have r²SCAN's structures and magnetic orders in each method, but for weak moments and moves worth under 0.05 eV, and any change that r²SCAN found in a larger supercell is added in each. Unless it's noted otherwise, the r²SCAN and rev-vdW-DF2 values are VASP's, shifted by our DFT code's difference from it on single points in r²SCAN. The HSE06 value comes from the same code and supercells as its levels, with no dispersion forces. The rev-vdW-DF2 value comes from single points in VASP on r²SCAN's structures and spins, at each charge within 0.5 eV of the lowest in r²SCAN. HSE06's and rev-vdW-DF2's formation energies haven't been checked against measurements. HSE06's value rests on elemental V, and a hybrid is poorly suited to a metal with partly filled d bands.", "r²SCAN+rVV10": {"program": "VASP, shifted towards our DFT code", "charge": 0, "energy_eV": -0.65}, "HSE06": {"program": "our DFT code", "charge": 0, "energy_eV": -1.49, "by_charge_with_fermi_level_at_valence_band_top_eV": {"0": -1.49}}, "rev-vdW-DF2": {"program": "VASP, shifted towards our DFT code", "charge": 0, "energy_eV": 0.38}, "agreement": {"on_the_sign": "they disagree", "spread_eV": 1.87, "spread_as_percent_of_the_mean_size": 223}}, "explaining_quantities": {"about": "These are for the first supercell, and the charges that came out stable, except those whose energy is only an estimate. Each functional relaxes from the last one's structure, and stops once it's predicted to gain under 8 meV more (16 in r²SCAN, after its first step), so distances may be a few hundredths of an Å off its own minimum, or still the last one's. One k-point can split bonds that should be equal, by as much as 6% for a soft centre in a narrow gap, and so a splitting of that size doesn't show a real distortion. A guest's move off its site may be false too. Orbitals are Kohn–Sham ones at the supercell's one k-point, which misses the band edges, and count from that functional's own valence-band top with no correction for the cell's charge, so they aren't transition levels. The nearest atoms needn't all be bonded.", "host_band_edges_on_r²SCAN+rVV10's_structure_with_the_mean_potentials_aligned": {"r²SCAN+rVV10": {"valence_band_top_eV": 0.0, "conduction_band_bottom_eV": 1.02}, "HSE06": {"valence_band_top_eV": -0.15, "conduction_band_bottom_eV": 1.21}}, "host_static_permittivity_in_r²SCAN_principal_values": [16.9, 17.6, 22.3], "r²SCAN+rVV10": {"moments_and_shares": "within VASP's atomic spheres", "nearest_atoms_of_the_replaced_atom_Å": {"Se": [2.54, 2.56]}, "by_charge": {"0": {"nearest_atoms_Å": {"Se": [2.67, 2.7], "Ge": [2.95, 2.95]}, "guest_off_its_site_Å": 0.8, "largest_move_of_a_host_atom_Å": 0.66, "the_cell's_moment_μB": 3, "moment_on_the_guest_μB": 2.52, "highest_filled_orbital": {"eV": -0.05, "percent_on_the_guest": 35}, "lowest_empty_orbital": {"eV": 1.37, "percent_on_the_guest": 13}}, "-1": {"is_settled": false, "nearest_atoms_Å": {"Se": [2.56, 2.67, 2.71], "Ge": [2.69, 2.73]}, "guest_off_its_site_Å": 0.87, "largest_move_of_a_host_atom_Å": 0.69, "the_cell's_moment_μB": 2, "moment_on_the_guest_μB": 2.31, "highest_filled_orbital": {"eV": 0.47, "percent_on_the_guest": 11}, "lowest_empty_orbital": {"eV": 1.13, "percent_on_the_guest": 18}}, "-2": {"nearest_atoms_Å": {"Se": [2.56, 2.64, 2.7], "Ge": [2.67]}, "guest_off_its_site_Å": 0.93, "largest_move_of_a_host_atom_Å": 0.72, "the_cell's_moment_μB": 3, "moment_on_the_guest_μB": 2.39, "highest_filled_orbital": {"eV": 0.56, "percent_on_the_guest": 37}, "lowest_empty_orbital": {"eV": 1.26, "percent_on_the_guest": 32}}}}, "HSE06": {"moments_and_shares": "Hirshfeld's and Voronoi's, in our DFT code", "nearest_atoms_of_the_replaced_atom_Å": {"Se": [2.53, 2.56]}, "by_charge": {"0": {"nearest_atoms_Å": {"Se": [2.68, 2.68], "Ge": [2.98, 2.99]}, "guest_off_its_site_Å": 0.78, "largest_move_of_a_host_atom_Å": 0.64, "the_cell's_moment_μB": 3, "moment_on_the_guest_μB": 2.73, "highest_filled_orbital": {"eV": -0.11, "percent_on_the_guest": 3}, "lowest_empty_orbital": {"eV": 1.78, "percent_on_the_guest": 2}}}}, "DD-RSH-CAM": {"moments_and_shares": "Hirshfeld's and Voronoi's, in our DFT code", "nearest_atoms_of_the_replaced_atom_Å": {"Se": [2.54, 2.56, 2.56]}, "by_charge": {"0": {"nearest_atoms_Å": {"Se": [2.61, 2.72, 2.73], "Ge": [3.01, 3.02]}, "guest_off_its_site_Å": 0.75, "largest_move_of_a_host_atom_Å": 0.58, "the_cell's_moment_μB": 3, "moment_on_the_guest_μB": 2.79, "highest_filled_orbital": {"eV": -0.11, "percent_on_the_guest": 1}, "lowest_empty_orbital": {"eV": 1.72, "percent_on_the_guest": 2}}}}}, "structure": {"host": {"relaxed_in": "r²SCAN+rVV10", "relaxed_by": "our DFT code", "cell": {"a": 10.967, "b": 3.797, "c": 4.549}, "sites": [["Ge", "4c", 0.1245, 0.25, 0.1161], ["Se", "4c", 0.3517, 0.25, 0.9891]], "starting_structure": "a measured one from the Crystallography Open Database"}, "defect_in_r²SCAN+rVV10": {"supercell_vectors_Å": [[0.0, -3.797, -9.098], [0.0, -11.391, 0.0], [-10.967, 0.0, -4.549]], "the_16_nearest_atoms_from_the_guest_by_charge_Å": {"0": [["Se", 0.9, 1.97, 1.42], ["Se", 0.92, -1.96, 1.44], ["Se", -2.17, -0.03, 1.57], ["Se", 2.55, -0.01, -0.87], ["Ge", -1.82, -1.81, -1.45], ["Ge", -1.89, 1.77, -1.42], ["Ge", 0.63, -3.8, -0.26], ["Ge", 0.67, 3.81, -0.29], ["Se", -2.33, -0.01, -3.16], ["Se", 1.01, 1.92, -3.3], ["Se", 1.03, -1.92, -3.33], ["Ge", 0.76, -0.03, 4.12], ["Ge", -1.88, 1.93, 3.22], ["Ge", -1.81, -1.99, 3.24], ["Ge", 3.43, -1.85, 1.83], ["Ge", 3.39, 1.91, 1.85]], "-1, not settled": [["Se", 0.92, 1.96, 1.35], ["Se", 0.96, -1.94, 1.37], ["Se", -2.15, -0.07, 1.58], ["Ge", -1.7, 1.5, -1.45], ["Se", 2.54, 0.02, -0.94], ["Ge", -1.72, -1.55, -1.45], ["Ge", 0.68, -3.77, -0.33], ["Ge", 0.69, 3.81, -0.35], ["Se", -2.25, -0.02, -3.35], ["Se", 1.05, 1.95, -3.38], ["Se", 1.07, -1.9, -3.42], ["Ge", 0.83, 0.02, 4.01], ["Ge", -1.93, 1.92, 3.18], ["Ge", 3.47, -1.81, 1.74], ["Ge", 3.44, 1.92, 1.76], ["Ge", -1.98, -2.0, 3.45]], "-2": [["Se", 1.02, -1.91, 1.35], ["Se", 0.9, 2.05, 1.23], ["Ge", -1.67, -1.26, -1.51], ["Se", -2.16, 0.03, 1.51], ["Ge", -1.47, 1.64, -1.5], ["Se", 2.49, 0.07, -1.02], ["Ge", 0.59, -3.69, -0.4], ["Ge", 0.83, 0.1, 3.86], ["Ge", 0.57, 3.91, -0.45], ["Se", -2.17, 0.14, -3.48], ["Se", 1.05, -1.82, -3.56], ["Ge", -1.94, 2.01, 3.09], ["Se", 1.03, 2.0, -3.51], ["Ge", 3.42, 1.99, 1.6], ["Ge", 3.52, -1.78, 1.66], ["Ge", -2.05, -1.88, 3.47]]}}}, "notes": {"on all the methods": ["Charges from +3 to −3 were calculated, in a supercell of 48 atoms whose images lie 9.9 Å apart. There, at one mean-value k-point, away from Γ, VASP relaxed 114 defect structures with PBEsol, and then, with r²SCAN+rVV10, the best at each charge that the defect held. A relaxation stops, often at its first step in the second functional, once it is predicted to gain under 4 meV more in the first or 8 meV in the second (16 after its first step), and that gain is counted. One that runs out of steps may have up to 50 meV left. The size correction (after Kumagai and Oba) uses a static permittivity of 17 to 22 by axis. Of the structures in PBEsol, 60 began from random distortions, at charges of +2, +1, 0, −1 and −2, and ten of these came to no usable end. Where PBEsol left other forms near the best there, the lowest few were relaxed in r²SCAN+rVV10 too. Last, ten in PBEsol began from the best structure of a nearby charge. That stage found no clearly lower state that is counted. Since the first supercell's size can decide between close structures, four more of them, at charges of +1, 0 and −2, were relaxed in r²SCAN+rVV10 in a larger one too. No clearly lower state came of that. Afterwards the best structure was relaxed again in r²SCAN+rVV10 with another net moment: 2 μB at +3, 2 μB at −3 and 4 μB at −3. Such starting structures were picked by the spins that a hybrid or a second code had found in a first pass, by close d orbitals, or by the next charge's new spin. That gave a lower state, in the first supercell by 0.53 eV at −3 (from 0 to 4 μB). With 2 μB at +3 it came to no usable end.", "Only the nearest neighbours are listed, so longer bonds may be left out.", "Every value leaves out spin–orbit coupling, which in r²SCAN+rVV10 narrows the host's gap by 0.02 eV (2%).", "The host was relaxed with its symmetry kept. On a coarser k-mesh that both codes took, VASP's gap with the supercell's PAW files differs from our DFT code's in HSE06 by −0.004 eV (−0.3%), and in DD-RSH-CAM by +0.037 eV (+2.8%).", "DD-RSH-CAM's share of exact exchange comes from the electronic permittivity in r²SCAN, and wasn't made self-consistent. Fitted to the screening in the random-phase approximation on r²SCAN's bands, its inverse range is 1.23 Å⁻¹.", "The search can still miss a lower structure. In 91 settled defects of a random sample, twelve further random starting structures at each charge that they held lowered the least energy at some Fermi level by over 0.1 eV in 11, in r²SCAN's first supercell. The median of those falls was 0.4 eV (17% of the gap), and the largest 1.9 eV. Counting unstable charges too, 27 of 424 states fell by over 0.1 eV. This record's values include no such further random structures.", "To scale any error here, 0.1 eV is 7.4% of this crystal's gap in HSE06. The tests and other runs of ours that the methods' notes cite mostly used earlier builds of the programs."], "on r²SCAN+rVV10": ["Aligned by the mean electrostatic potential, HSE06's valence-band top lies 0.15 eV below r²SCAN+rVV10's, and its conduction-band bottom 0.19 eV above r²SCAN+rVV10's, whose gap is 1.02 eV with the supercell's settings. Unless it is said below, a deep level stays put while those edges move, so its depth changes by that edge's shift.", "With r²SCAN+rVV10, VASP also relaxed the states that are stable or nearly so in a larger supercell, of 96 atoms whose images lie 14.2 Å apart, and corrected them likewise. That changed their energies by +0.25 eV at +1, +0.20 eV at 0, +0.25 eV at −1, +0.43 eV at −2 and +0.51 eV at −3. In that cell they and the perfect crystal were last relaxed with four k-points in place of one, which by itself changed their energies by up to 0.04 eV, except that a state with a trapped or a widely spread carrier kept one, and takes that change from a state without it. The results include those changes, while the structures are the first cell's. Any other charge takes the change of the nearest one that was repeated. Counting from the valence-band top, the first cell alone gave (0/−2) at 1.23 eV. A still larger cell might move (−1/−2) and the formation energy by up to as much again, either way.", "No positive state was found to be stable in the gap (though the crossing (+1/0) lies only 0.15 eV inside the valence band).", "These energies put the crystal 12 meV per atom above its competing phases of other formulas, which is within the functional's error, so it is taken as level with them, which narrows the chemical potentials' range or fixes them.", "At a charge of −3 at least one starting structure didn't settle, or moved atoms too far out for this cell, and is left out. Where V has a partly filled d or f shell, its levels are less sure, since r²SCAN misplaces such a shell. The spin isn't settled, since in the first supercell, with four unpaired electrons the charge of −1 lies only about 0.02 eV higher than with two. At a charge of +1 the defect misses being stable only because an empty level with a wide orbital is taken to move with the valence-band top. If that level is really the defect's own, the defect may turn positive in the gap after all. That near the conduction-band bottom, and at so high a charge, (−1/−2) may not lie in the gap at all, given the error of the correction for the cell's size.", "With the Fermi level at the valence-band top, the formation energy is 2.24 eV at a charge of +3. By these runs that charge is never stable, and in a larger cell the defect may not keep it.", "At a charge of +2, +1 and −3, where it isn't stable, the last carriers may be the band's own, which only so small a cell holds near the defect. The level (0/−1) lies inside r²SCAN's own conduction band, and would leave the gap if it moved with that edge to HSE06's. The level (−1/−2) lies inside r²SCAN's own conduction band, and would leave the gap if it moved with that edge to HSE06's. The charge −1 is stable by only 0.01 eV, which is within this method's error, so it may not be stable at all.", "The chemical potentials rest on energies at 0 K in r²SCAN+rVV10, by our DFT code, of the elements, the host and any competing phases, each relaxed within its symmetry and searched for lower magnetic states in small cells. Those phases were picked from lists of known and predicted crystals by earlier calculations and learned potentials' estimates, so one may have been missed. Unmeasured cells that seem to be only the host with a little of the guest weren't counted."], "on HSE06": ["Our DFT code then relaxed the perfect cell and eleven of the defect's structures in HSE06, on the same lattice but without dispersion forces. The perfect cell's atoms moved by up to 0.01 Å, which gained 0.01 eV, and the defect's structures were given the same moves beforehand. The valence-band top and the gap of 1.37 eV are HSE06's by our DFT code for the crystal's own cell, whose atoms were relaxed likewise, but on a k-mesh and with its symmetry kept. That widened the gap by 0.01 eV.", "At each structure's end our DFT code searched for a lower electronic state, with the net spin free. The atoms were held in that search, so it can miss a state that is lower only once they have moved. At a charge of +3 the state that counts is that search's, with opposed moments and no net spin, and lies 0.59 eV below the state with no net spin from which the search began, which is part of its gain on relaxing.", "With r²SCAN+rVV10, VASP also relaxed the states that are stable or nearly so in a larger supercell, of 96 atoms whose images lie 14.2 Å apart, and corrected them likewise. That changed their energies by +0.25 eV at +1, +0.20 eV at 0, +0.25 eV at −1, +0.43 eV at −2 and +0.51 eV at −3. In that cell they and the perfect crystal were last relaxed with four k-points in place of one, which by itself changed their energies by up to 0.04 eV, except that a state with a trapped or a widely spread carrier kept one, and takes that change from a state without it. HSE06 wasn't run in that cell, and its energies at those charges are given the same changes. A still larger cell might move a level by up to as much again, either way. Any other charge takes the change of the nearest one that was repeated.", "The defect is neutral at every Fermi level, with no level found in the gap. No positive state was found to be stable in the gap (though the crossing (+3/0) lies only 0.34 eV inside the valence band). No negative state was found to be stable in the gap (though the crossing (0/−1) lies only 0.15 eV inside the conduction band).", "Counting from the valence-band top, the study from r²SCAN+rVV10's energies, in HSE06's gap of 1.36 eV on r²SCAN's structure, has (0/−1) at 1.34 eV; (−1/−2) at 1.34 eV.", "In HSE06 some of the charge is in a band at a charge of +2 and +1, so those are left out.", "The defect's own relaxation in HSE06 gained 0.64 eV at +3, 0.01 eV at 0, 0.04 eV at −1, 0.03 eV at −2 and 0.03 eV at −3.", "At a charge of −3 at least one starting structure didn't settle, or moved atoms too far out for this cell, and is left out. Where V has a partly filled d or f shell, its levels are less sure, since its starting structures and spins come from semilocal functionals, and a hybrid too can misplace such a shell."], "on DD-RSH-CAM": ["Our DFT code then relaxed the perfect cell and eleven of the defect's structures in DD-RSH-CAM, on the same lattice but without dispersion forces. The perfect cell's atoms moved by up to 0.01 Å, which gained 0.01 eV, and the defect's structures were given the same moves beforehand. The valence-band top and the gap of 1.31 eV are DD-RSH-CAM's by our DFT code for the crystal's own cell, whose atoms were relaxed likewise, but on a k-mesh and with its symmetry kept. That hardly changed the gap. DD-RSH-CAM's share of exact exchange falls from 100% at short range to 8% at long range, which is the inverse of the crystal's electronic permittivity, and is half way between at 0.4 Å.", "At each structure's end our DFT code searched for a lower electronic state, with the net spin free. The atoms were held in that search, so it can miss a state that is lower only once they have moved. For the states that count it found none more than 0.03 eV lower.", "With r²SCAN+rVV10, VASP also relaxed the states that are stable or nearly so in a larger supercell, of 96 atoms whose images lie 14.2 Å apart, and corrected them likewise. That changed their energies by +0.25 eV at +1, +0.20 eV at 0, +0.25 eV at −1, +0.43 eV at −2 and +0.51 eV at −3. In that cell they and the perfect crystal were last relaxed with four k-points in place of one, which by itself changed their energies by up to 0.04 eV, except that a state with a trapped or a widely spread carrier kept one, and takes that change from a state without it. DD-RSH-CAM wasn't run in that cell, and its energies at those charges are given the same changes. A still larger cell might move a level by up to as much again, either way. Any other charge takes the change of the nearest one that was repeated.", "The defect is neutral at every Fermi level, with no level found in the gap. No positive state was found to be stable in the gap. No negative state was found to be stable in the gap (though the crossing (0/−1) lies only 0.24 eV inside the conduction band).", "Counting from the valence-band top, the study from r²SCAN+rVV10's energies, in HSE06's gap of 1.4 eV, has (0/−1) at 1.34 eV; (−1/−2) at 1.34 eV. That puts (0/−1) 0.02 eV and (−1/−2) 0.01 eV below HSE06's conduction-band bottom.", "At a charge of 0, with three unpaired electrons and 92% of the atoms' spin on one V, it has 4 Se at 2.60 to 2.73 Å and 2 Ge at 3.02 Å, where Ge had 3 Se at 2.56 Å, and lies 0.8 Å off the site.", "In DD-RSH-CAM some of the charge is in a band at a charge of +3, +2 and +1, so those are left out.", "The defect's own relaxation in DD-RSH-CAM gained 0.03 eV at 0, 0.11 eV at −1, 0.10 eV at −2 and 0.09 eV at −3.", "At a charge of −3 at least one starting structure didn't settle, or moved atoms too far out for this cell, and is left out. Where V has a partly filled d or f shell, its levels are less sure, since its starting structures and spins come from semilocal functionals, and a hybrid too can misplace such a shell."]}, "run_times": ["HSE06 single point, with a search for lower states, in our DFT code (48 atoms): 456 s on 8 vCPUs (Intel Xeon).", "HSE06 relaxation, with a search for lower states, in our DFT code, 12 runs (48 atoms): 280 to 2,393 s each on 8 vCPUs (AMD EPYC, Intel Xeon).", "HSE06 band edges of the host in our DFT code, 2 runs (8 atoms): 19 to 24 s each on 16 vCPUs (Intel Xeon).", "HSE06 relaxation of the host's own cell in our DFT code (8 atoms): 38 s on 8 vCPUs (Intel Xeon).", "DD-RSH-CAM single point, with a search for lower states, in our DFT code (48 atoms): 452 s on 8 vCPUs (Intel Xeon).", "DD-RSH-CAM relaxation, with a search for lower states, in our DFT code, 12 runs (48 atoms): 173 to 7,118 s each on 8 vCPUs (AMD EPYC, Intel Xeon).", "DD-RSH-CAM band edges of the host in our DFT code, 2 runs (8 atoms): 24 to 37 s each on 16 vCPUs (Intel Xeon).", "DD-RSH-CAM relaxation of the host's own cell in our DFT code (8 atoms): 96 s on 8 vCPUs (Intel Xeon).", "HSE06 single point of a reference in our DFT code, 2 runs (1 to 2 atoms): 14 to 18 s each on 8 vCPUs (AMD EPYC).", "r²SCAN+rVV10 single point, with a search for lower states, in our DFT code, 4 runs (48 atoms): 36 to 251 s each on 8 vCPUs (AMD EPYC, Intel Xeon).", "r²SCAN+rVV10 single point of a reference in our DFT code, 2 runs (1 to 2 atoms): 3 s each on 8 vCPUs (AMD EPYC)."]}